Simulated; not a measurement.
{"material": "amorphous Al₀.₆Ti₀.₄O₁.₇ on 4H-SiC", "family": "amorphous insulators on GaN and silicon carbide", "design": {"channel": "4H-SiC", "host": "Al", "guest": "Ti", "share": 0.4, "nitrogen": 0}, "what": "one cell of amorphous Al₀.₆Ti₀.₄O₁.₇", "formula": "Al26Ti17O73", "method": "Quenched from the melt with the learned potential PET-MAD, which also gave the vibrations, and relaxed with its cell in r²SCAN (our DFT code). The gap with vibrations is from one snapshot, so its difference from the gap at rest is noisy. A gap is at Γ. It passes over one filled level for every 20 anions, and up to as many empty ones that are spread over fewer than ten atoms. The optical permittivity is from r²SCAN in VASP.", "check_against_measurements": {"summary": "Barriers for holes were compared with 18 photoemission values from three groups, mostly of simple oxides on GaN. A change of insulator within one group's values was 0.63 eV off, against 1.03 eV for predicting no change, but among the metal oxides alone it was hardly better than predicting no change. Barriers for electrons failed the same check (1.6 eV off, no better than no change), and oxynitrides, the interface's own dipole and the other properties are unchecked.", "properties": {"barrier for holes": {"bar": "missed, with an error in a change of 0.63 eV, where 0.5 was allowed and predicting no change gives 1.03", "least_change_taken_as_resolved": "0.65 eV"}}, "failed": {"barrier for electrons": "an error in a change of 1.63 eV, against a bar of 0.50 and 1.60 for predicting no change"}}, "known_limit": "Against 12 measured cases on GaN and SiC, ten of this method's conduction edges were within about 0.8 eV, as often high as low. MgO's was about 3 eV too low, and that of an oxide of Al and Ti 1.5 eV too high. So a change in the barrier for electrons between insulators was no better than predicting none.", "caveats": ["By our own rule, a cell is partly crystallised if its cations' strongest Bragg peak is over half a perfect crystal's. Glassy ones have 0.15 to 0.4 of it, and some lie between.", "The hybrid's gaps of these glasses can miss those of real films by about 2 eV either way. Silica's is 9.9 eV against a measured 8.9 (Afanas'ev and Stesmans, 2000), and MgO's barriers on GaN are 2.3 eV for holes and 0.1 for electrons, against a measured 1.2 and 2.8 (Supardan and colleagues, 2019)."], "quench_ps": 14.1, "partly_crystallised": false, "density_g_cm3": 3.168, "optical_permittivity_zz": 3.46, "gap_ev": {"r2scan": 3.778, "hse06": 5.092, "dielectric_dependent_pbe0": 6.27, "dielectric_dependent_pbe0_with_vibrations": 5.916}, "cations": {"Al": {"anions_around": 4.577, "median_bond_angstrom": 1.799}, "Ti": {"anions_around": 5.118, "median_bond_angstrom": 1.912}}, "largest_force_left_ev_angstrom": 0.024, "structure_from_learned_potential": {"lattice_angstrom": [[11.324, 0.0, 0.0], [0.0, 11.324, 0.0], [0.0, 0.0, 11.324]], "sites_fractional": [["O", 0.2144, 0.9942, 0.3399], ["O", 0.7308, 0.5581, 0.1985], ["O", 0.1875, 0.6092, 0.5391], ["O", 0.1589, 0.878, 0.8469], ["O", 0.878, 0.1624, 0.42], ["O", 0.5513, 0.8087, 0.4921], ["O", 0.9608, 0.9983, 0.7529], ["Ti", 0.0877, 0.626, 0.184], ["O", 0.7433, 0.7238, 0.5688], ["O", 0.0851, 0.3764, 0.5051], ["O", 0.5472, 0.0565, 0.1251], ["O", 0.1705, 0.7617, 0.2017], ["O", 0.3513, 0.2357, 0.0553], ["O", 0.7043, 0.9461, 0.849], ["Al", 0.9652, 0.15, 0.8112], ["O", 0.447, 0.6211, 0.5738], ["Ti", 0.6, 0.6571, 0.6134], ["Al", 0.8353, 0.5163, 0.5763], ["O", 0.965, 0.9746, 0.2716], ["O", 0.3695, 0.6398, 0.28], ["O", 0.0305, 0.2343, 0.704], ["Ti", 0.4139, 0.8317, 0.5877], ["Ti", 0.1098, 0.8951, 0.2781], ["Al", 0.467, 0.569, 0.8621], ["Ti", 0.4421, 0.3591, 0.0514], ["O", 0.3808, 0.4617, 0.152], ["Al", 0.7333, 0.7131, 0.2256], ["O", 0.5303, 0.7991, 0.7153], ["O", 0.7234, 0.7757, 0.0838], ["Al", 0.4906, 0.1484, 0.573], ["Al", 0.8047, 0.994, 0.734], ["Al", 0.0962, 0.4997, 0.9531], ["O", 0.4126, 0.8044, 0.1529], ["O", 0.2694, 0.7563, 0.9808], ["Ti", 0.3029, 0.3561, 0.8039], ["O", 0.7297, 0.3442, 0.3663], ["Al", 0.9241, 0.7491, 0.4513], ["O", 0.8609, 0.9737, 0.0416], ["O", 0.438, 0.4133, 0.8903], ["O", 0.9456, 0.5958, 0.4999], ["Ti", 0.791, 0.8562, 0.969], ["O", 0.5463, 0.2048, 0.9437], ["Al", 0.9136, 0.2708, 0.0468], ["O", 0.8822, 0.7746, 0.8646], ["O", 0.8167, 0.3601, 0.1632], ["Al", 0.078, 0.9061, 0.7173], ["O", 0.5484, 0.4602, 0.3408], ["O", 0.1787, 0.3907, 0.8822], ["O", 0.719, 0.9556, 0.3703], ["Ti", 0.5625, 0.9558, 0.7481], ["Al", 0.6179, 0.3928, 0.4685], ["Al", 0.3997, 0.4892, 0.3061], ["Al", 0.0854, 0.5219, 0.46], ["O", 0.2767, 0.7541, 0.6767], ["O", 0.3258, 0.591, 0.7998], ["O", 0.3324, 0.1787, 0.5364], ["O", 0.4637, 0.9892, 0.8661], ["Ti", 0.2157, 0.0611, 0.4922], ["O", 0.9511, 0.6318, 0.0977], ["O", 0.3218, 0.0012, 0.0375], ["Al", 0.9597, 0.679, 0.7726], ["Al", 0.9754, 0.0462, 0.1144], ["O", 0.3127, 0.416, 0.4028], ["O", 0.943, 0.1878, 0.1786], ["O", 0.8598, 0.3655, 0.5712], ["O", 0.5849, 0.3329, 0.137], ["Al", 0.8741, 0.0084, 0.3939], ["Al", 0.1746, 0.7721, 0.5413], ["O", 0.0824, 0.5344, 0.307], ["O", 0.1025, 0.9545, 0.1017], ["O", 0.0896, 0.1371, 0.4907], ["O", 0.8102, 0.1487, 0.767], ["O", 0.5966, 0.5884, 0.7748], ["Ti", 0.6001, 0.0464, 0.3108], ["O", 0.5735, 0.1437, 0.7119], ["Al", 0.2236, 0.7198, 0.8318], ["O", 0.5942, 0.7321, 0.291], ["Ti", 0.6484, 0.1873, 0.0857], ["O", 0.3209, 0.8061, 0.4581], ["O", 0.698, 0.9637, 0.628], ["Ti", 0.9844, 0.2669, 0.5533], ["O", 0.9714, 0.4151, 0.0047], ["O", 0.6759, 0.5123, 0.5544], ["O", 0.1849, 0.5592, 0.0709], ["Ti", 0.4538, 0.7773, 0.3278], ["O", 0.754, 0.5297, 0.9583], ["Ti", 0.3471, 0.6604, 0.1013], ["O", 0.6919, 0.3673, 0.7802], ["O", 0.1711, 0.9378, 0.5951], ["Al", 0.7309, 0.5131, 0.8102], ["O", 0.4616, 0.9516, 0.2997], ["Al", 0.3081, 0.5838, 0.6373], ["O", 0.8479, 0.7398, 0.3202], ["O", 0.4442, 0.9888, 0.614], ["O", 0.307, 0.4178, 0.6503], ["O", 0.8548, 0.5656, 0.7283], ["O", 0.0745, 0.795, 0.4165], ["Al", 0.7116, 0.866, 0.5063], ["Al", 0.2043, 0.9012, 0.9976], ["Ti", 0.8442, 0.5128, 0.0817], ["Al", 0.3505, 0.3353, 0.522], ["O", 0.9929, 0.1616, 0.9617], ["Al", 0.4282, 0.9568, 0.1438], ["O", 0.088, 0.622, 0.8488], ["O", 0.0348, 0.7656, 0.663], ["Ti", 0.6723, 0.2223, 0.8189], ["O", 0.7652, 0.2232, 0.982], ["O", 0.714, 0.1505, 0.2318], ["O", 0.3224, 0.1953, 0.8157], ["Ti", 0.398, 0.1207, 0.9354], ["Al", 0.671, 0.4227, 0.2427], ["O", 0.8783, 0.8952, 0.5029], ["O", 0.4638, 0.6221, 0.0052], ["Al", 0.8331, 0.2425, 0.2905], ["O", 0.5077, 0.3147, 0.5464], ["O", 0.5603, 0.1245, 0.4349]]}, "structure_after_r2scan": {"lattice_angstrom": [[11.191, -0.404, 0.003], [-0.404, 11.478, 0.034], [0.003, 0.034, 10.961]], "sites_fractional": [["O", 0.2126, 0.0034, 0.3491], ["O", 0.7569, 0.5664, 0.2186], ["O", 0.1776, 0.6044, 0.5414], ["O", 0.1516, 0.8598, 0.8589], ["O", 0.8716, 0.1885, 0.4282], ["O", 0.5559, 0.8004, 0.4855], ["O", 0.9716, 0.9975, 0.7623], ["Ti", 0.1115, 0.6363, 0.1826], ["O", 0.7515, 0.7386, 0.593], ["O", 0.0663, 0.373, 0.4875], ["O", 0.5562, 0.0557, 0.1205], ["O", 0.1726, 0.7929, 0.1768], ["O", 0.3592, 0.2193, 0.055], ["O", 0.7225, 0.9345, 0.8311], ["Al", 0.9705, 0.1429, 0.8163], ["O", 0.4429, 0.6071, 0.569], ["Ti", 0.6, 0.6604, 0.6103], ["Al", 0.8293, 0.508, 0.5874], ["O", 0.9674, 0.9923, 0.2825], ["O", 0.3478, 0.6294, 0.2701], ["O", 0.0642, 0.2363, 0.7162], ["Ti", 0.4164, 0.8313, 0.5842], ["Ti", 0.1004, 0.9081, 0.276], ["Al", 0.4616, 0.5583, 0.8495], ["Ti", 0.4454, 0.3548, 0.0341], ["O", 0.3878, 0.4631, 0.1327], ["Al", 0.7313, 0.7153, 0.2464], ["O", 0.5226, 0.7955, 0.7145], ["O", 0.7363, 0.7843, 0.1035], ["Al", 0.4848, 0.1452, 0.5721], ["Al", 0.8194, 0.9873, 0.6962], ["Al", 0.11, 0.4973, 0.9444], ["O", 0.432, 0.7933, 0.145], ["O", 0.2853, 0.7512, 0.9753], ["Ti", 0.2189, 0.2944, 0.7668], ["O", 0.7295, 0.3572, 0.3717], ["Al", 0.9151, 0.7568, 0.5003], ["O", 0.8635, 0.9866, 0.0382], ["O", 0.4487, 0.4094, 0.8814], ["O", 0.9336, 0.5928, 0.5007], ["Ti", 0.7979, 0.8595, 0.9721], ["O", 0.55, 0.204, 0.9326], ["Al", 0.9181, 0.2826, 0.0474], ["O", 0.8932, 0.7694, 0.8847], ["O", 0.8249, 0.372, 0.1648], ["Al", 0.0756, 0.8982, 0.727], ["O", 0.544, 0.4584, 0.3325], ["O", 0.1867, 0.3833, 0.8859], ["O", 0.7352, 0.9831, 0.3753], ["Ti", 0.5733, 0.9519, 0.7481], ["Al", 0.6098, 0.399, 0.4658], ["Al", 0.3942, 0.4841, 0.2925], ["Al", 0.0669, 0.5237, 0.4576], ["O", 0.2726, 0.7629, 0.6722], ["O", 0.3223, 0.5928, 0.7919], ["O", 0.3177, 0.1759, 0.5487], ["O", 0.4794, 0.9913, 0.8723], ["Ti", 0.1948, 0.062, 0.5009], ["O", 0.9722, 0.6467, 0.1027], ["O", 0.3242, 0.9837, 0.0447], ["Al", 0.9571, 0.6753, 0.7858], ["Al", 0.9797, 0.0668, 0.113], ["O", 0.3089, 0.4006, 0.3922], ["O", 0.9444, 0.2024, 0.1847], ["O", 0.8613, 0.3626, 0.5993], ["O", 0.5931, 0.3431, 0.1238], ["Al", 0.8978, 0.0364, 0.4189], ["Al", 0.1777, 0.7684, 0.5323], ["O", 0.0748, 0.5395, 0.302], ["O", 0.0983, 0.9713, 0.1037], ["O", 0.0496, 0.1103, 0.5022], ["O", 0.827, 0.1469, 0.7425], ["O", 0.5987, 0.5889, 0.7699], ["Ti", 0.6082, 0.0515, 0.3104], ["O", 0.5801, 0.1414, 0.7043], ["Al", 0.2313, 0.7192, 0.8271], ["O", 0.5817, 0.6964, 0.2905], ["Ti", 0.646, 0.1971, 0.0766], ["O", 0.3193, 0.7969, 0.4479], ["O", 0.6841, 0.9676, 0.6121], ["Ti", 0.9699, 0.2668, 0.5561], ["O", 0.9752, 0.4263, 0.9998], ["O", 0.6758, 0.5182, 0.5512], ["O", 0.1945, 0.5597, 0.0674], ["Ti", 0.4518, 0.7641, 0.3217], ["O", 0.7534, 0.5326, 0.9723], ["Ti", 0.3658, 0.6509, 0.0834], ["O", 0.6924, 0.3678, 0.778], ["O", 0.1684, 0.9335, 0.5977], ["Al", 0.721, 0.5128, 0.8214], ["O", 0.4772, 0.9356, 0.2974], ["Al", 0.3012, 0.5639, 0.6319], ["O", 0.8068, 0.7723, 0.3764], ["O", 0.4404, 0.9851, 0.6099], ["O", 0.2848, 0.4013, 0.6459], ["O", 0.8506, 0.563, 0.7388], ["O", 0.0624, 0.7957, 0.4161], ["Al", 0.7166, 0.8651, 0.49], ["Al", 0.1979, 0.878, 0.0212], ["Ti", 0.8589, 0.5242, 0.0886], ["Al", 0.3483, 0.3297, 0.5189], ["O", 0.0018, 0.1746, 0.9678], ["Al", 0.4428, 0.9441, 0.1376], ["O", 0.0912, 0.6168, 0.8412], ["O", 0.0114, 0.7643, 0.657], ["Ti", 0.6843, 0.2203, 0.8083], ["O", 0.7744, 0.227, 0.9736], ["O", 0.7116, 0.1689, 0.2302], ["O", 0.2952, 0.1652, 0.8176], ["Ti", 0.3907, 0.109, 0.9366], ["Al", 0.6736, 0.4302, 0.2401], ["O", 0.8833, 0.927, 0.5403], ["O", 0.4853, 0.6274, 0.988], ["Al", 0.8313, 0.2609, 0.2917], ["O", 0.5022, 0.3126, 0.5479], ["O", 0.547, 0.1294, 0.4265]]}, "run_times": ["r²SCAN and HSE06 on the channel's crystal in our DFT code (8 atoms): 8 s on 16 vCPUs (Intel Xeon).", "melt, quench and vibrations of the glass with PET-MAD, 6 runs (116 atoms): 2,642 to 3,675 s each on 4 vCPUs (AMD EPYC).", "r²SCAN relaxation of the glass in our DFT code, 6 runs (116 atoms): 158 to 396 s each on 16 vCPUs (AMD EPYC, Intel Xeon).", "levels of the glass in our DFT code, once with HSE06 and twice with dielectric-dependent PBE0, 6 runs (116 atoms): 231 to 496 s each on 16 vCPUs (AMD EPYC, Intel Xeon).", "melt and quench of the insulator on the channel with PET-MAD, 10 runs (288 atoms): 1,000 to 1,535 s each on 16 vCPUs (AMD EPYC, Intel Xeon).", "r²SCAN relaxation of the stack in our DFT code, 10 runs (384 atoms): 175 to 485 s each on 16 vCPUs (AMD EPYC, Intel Xeon)."]}